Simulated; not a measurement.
{"material": "amorphous SiO₂/largely crystalline HfO₂ with an oxide layer of V", "family": "dipole layers between amorphous silica and largely crystalline hafnia", "design": {"dopant": "V", "codopant": null, "share": 50}, "added_cations_1e14_per_cm2": {"V": 7.26}, "method": "Learned potentials made this structure. NEP89 quenched the two films, and PET-MAD relaxed them, and then, with every mass set to 25 u, melted the middle of the stack at 5000 K, held it at 3200 K for 4.5 ps, cooled it to 1400 K in 9 ps and then to 100 K, and relaxed it. r²SCAN at 500 eV (PAW, Γ point, dipole correction) then relaxed it for up to 12 steps, towards 0.12 eV/Å. Atoms tagged 0 stayed where the potentials put them, and those tagged 2 moved as one body. The undoped stacks' and crystalline oxides' values were calculated beforehand in the DFT code, with the same PAW files. A threshold shift is the vacuum step of a blank, which is the same stack with a layer of HfO₂, less this stack's.", "check_against_measurements": "This method missed its check: for six elements, differences between mean shifts were 0.32 V off, where 0.25 was allowed and predicting no change gives 0.44. That supports a large change's direction, and not its size. The other quantities are unchecked. No measured shift was compared for V.", "limits": "There is no silicon channel, gate metal or fixed charge, and the layer was put at the interface by hand. The potentials have no explicit long-range electrostatics. PET-MAD's energies favour large dipoles more than r²SCAN's do, so it probably exaggerates differences between layers. The slab's free faces can set its gap. The melt's height is fixed by an assumed volume for each oxide, which the added thickness mostly repeats.", "note": "This is one small glass. Its step scatters from glass to glass by 0.6 to 1.2 V, depending on the layer, so only the mean of many is a prediction. A state's shares are as the DFT code divides it among the atoms, and another division would give other shares.", "zero_of_the_shifts": "The blank only adds HfO₂ to HfO₂, which should shift nothing, yet its vacuum step lies 0.26 ± 0.05 V from that of the stack with no layer, for an unknown cause. So the zero of these shifts is unsure by about that much, and those from the blank were mostly more negative than the measured ones.", "threshold_shift_of_all_cells_V": {"mean": -0.254, "standard_error": 0.067, "cells": 125, "mean_from_the_stack_with_no_layer": 0.003}, "r2SCAN": {"vacuum_step_hafnia_less_silica_eV": 1.51, "slab_gap_eV": 0.923, "highest_filled_state_shares": {"O": 0.96, "Si": 0.0, "Hf": 0.04, "V": 0.0}, "lowest_empty_state_shares": {"O": 0.42, "Si": 0.58, "Hf": 0.0, "V": 0.0}, "threshold_shift_V": -2.876, "largest_force_left_eV_per_angstrom": 0.087, "dopants": {"V": {"effective_coordination_number": 3.7, "oxygen_bond_angstrom": 1.71, "share_of_its_oxygens_on_Si": 0.23, "share_of_its_oxygens_on_Hf": 0.67}}, "Si_O_Si_bridges": 43, "oxygens_on_one_Si": 9, "O_O_bonds": 0}, "structure_from_the_learned_potentials": {"cell_angstrom": [10.5, 10.5, 30.0], "elements": "O O O O O Si Si O Si Si Si Si O O O O O O Si O O O Si O Si Si O Si Si O O O O O O Si O O O O Si O O O O Si Si Si O O O Si Si Si O O O O O O O Si O O O Si O O Si Si O O Hf O O O Hf Hf O O O O Hf O O Hf O O Hf O Hf O O O Hf O O O O O Hf Hf O O O O O O O Hf O O O O O O O Hf Hf Hf Hf O O O O O Hf O O Hf Hf O O Hf Hf O O Hf Hf O Hf Hf O O O O V O V O O O O O O O V O O V O V O O O O O V V O O V", "tags": "0001110111010010110000111011001110100011000101001010110000100111100011111221121121211121112222111222211222222112111211222111222222121121121112211111111111111111111111111111", "positions_angstrom": [[0.65, 7.372, 8.679], [7.923, 1.244, 8.908], [8.606, 9.774, 5.895], [2.452, 2.993, 10.012], [3.296, 0.638, 11.028], [7.648, 6.584, 10.135], [7.054, 9.508, 6.337], [6.184, 6.74, 10.803], [8.161, 2.831, 9.271], [4.96, 6.042, 11.764], [3.577, 5.791, 7.27], [0.411, 8.494, 14.055], [9.646, 9.429, 8.202], [1.666, 3.479, 5.343], [8.741, 7.919, 10.209], [0.365, 2.667, 7.441], [9.852, 3.9, 12.509], [3.761, 9.541, 13.885], [6.63, 6.561, 7.073], [2.725, 1.775, 6.964], [2.504, 6.864, 6.67], [7.392, 6.573, 8.517], [0.148, 0.505, 12.616], [0.765, 1.179, 11.263], [6.295, 3.39, 11.722], [6.426, 0.661, 8.645], [5.575, 0.426, 9.942], [9.94, 4.393, 10.971], [10.016, 9.482, 6.634], [9.395, 3.806, 5.57], [9.566, 3.133, 10.01], [8.714, 5.486, 10.675], [1.936, 3.511, 14.432], [0.58, 0.2, 6.451], [5.821, 0.194, 12.457], [1.262, 1.297, 7.454], [8.175, 3.65, 7.883], [7.003, 2.709, 5.644], [6.938, 3.383, 10.208], [3.633, 5.35, 11.054], [0.353, 3.848, 6.294], [1.536, 0.612, 8.883], [5.041, 6.431, 7.361], [4.988, 2.466, 11.617], [3.737, 4.37, 6.524], [9.301, 6.21, 14.752], [5.783, 1.675, 5.953], [3.136, 2.977, 5.959], [7.411, 2.924, 12.783], [4.432, 2.27, 5.226], [0.933, 1.118, 13.871], [7.929, 3.869, 6.296], [2.49, 4.657, 10.105], [2.043, 1.396, 10.305], [6.676, 9.743, 7.91], [6.801, 7.912, 6.168], [5.627, 1.62, 7.587], [6.175, 0.134, 5.511], [0.444, 9.396, 12.693], [0.434, 5.36, 6.911], [0.163, 8.031, 6.218], [9.849, 8.191, 9.144], [4.108, 7.893, 15.929], [5.814, 4.798, 12.31], [10.437, 9.237, 15.41], [0.928, 6.899, 7.124], [2.892, 5.455, 8.701], [7.207, 5.324, 6.186], [4.888, 0.874, 11.336], [8.615, 3.67, 13.595], [0.928, 4.989, 10.582], [3.416, 4.118, 20.801], [4.978, 0.608, 20.468], [1.523, 0.129, 22.761], [10.268, 8.234, 24.771], [1.44, 5.401, 19.293], [4.137, 6.3, 17.448], [3.271, 1.546, 23.245], [5.211, 5.598, 19.357], [10.244, 1.45, 21.166], [6.772, 0.176, 24.716], [1.054, 9.135, 20.521], [10.269, 6.794, 23.248], [0.097, 5.439, 15.368], [1.618, 2.596, 19.732], [8.41, 2.145, 20.424], [5.019, 7.909, 22.958], [8.878, 2.848, 14.93], [1.421, 7.381, 19.813], [7.473, 0.373, 14.885], [5.02, 9.382, 24.346], [8.531, 5.38, 22.762], [3.27, 0.177, 24.718], [8.517, 7.906, 22.96], [1.491, 0.514, 20.526], [3.28, 1.294, 21.23], [6.412, 0.512, 18.618], [6.766, 8.235, 24.774], [5.02, 2.66, 22.954], [6.771, 5.425, 24.717], [5.02, 4.132, 24.345], [1.671, 1.622, 15.594], [9.022, 0.667, 12.574], [10.273, 5.426, 24.721], [3.27, 5.427, 24.719], [3.271, 8.236, 24.772], [8.531, 0.129, 22.762], [1.522, 5.379, 22.762], [10.272, 0.174, 24.719], [0.197, 2.527, 18.366], [0.111, 8.502, 18.081], [8.52, 2.658, 22.959], [8.575, 6.934, 16.006], [4.86, 7.96, 18.5], [8.673, 2.255, 18.37], [1.519, 7.907, 22.961], [8.522, 10.346, 19.987], [3.442, 9.303, 17.536], [3.268, 6.797, 23.247], [6.768, 6.796, 23.248], [1.52, 9.382, 24.347], [2.501, 7.509, 18.06], [6.916, 6.721, 21.096], [8.265, 5.205, 14.035], [5.025, 0.133, 22.761], [10.272, 2.985, 24.769], [8.52, 9.381, 24.347], [6.768, 2.986, 24.77], [1.523, 2.657, 22.958], [1.522, 4.131, 24.346], [8.451, 5.438, 20.587], [3.272, 2.985, 24.771], [3.431, 10.256, 19.272], [1.267, 4.32, 20.814], [6.769, 1.548, 23.246], [10.334, 6.413, 21.042], [3.518, 4.388, 18.096], [8.524, 4.131, 24.346], [5.131, 7.398, 20.41], [9.878, 3.802, 20.16], [8.253, 1.537, 16.33], [10.272, 1.544, 23.245], [5.021, 5.382, 22.76], [3.201, 7.14, 20.962], [9.878, 7.284, 13.714], [4.876, 0.04, 16.739], [7.609, 6.633, 17.418], [7.366, 3.847, 20.582], [3.612, 8.013, 14.227], [0.536, 0.546, 18.635], [7.661, 8.88, 13.163], [10.362, 1.426, 16.468], [1.87, 7.751, 14.204], [8.36, 5.576, 18.48], [7.525, 8.057, 18.362], [6.116, 6.052, 16.865], [7.47, 10.444, 13.226], [3.614, 2.205, 16.375], [1.996, 10.338, 16.552], [1.606, 4.594, 15.625], [1.29, 3.41, 16.887], [10.426, 9.847, 17.186], [4.461, 7.046, 12.91], [8.713, 10.186, 17.323], [2.959, 5.556, 15.866], [4.832, 2.316, 19.039], [6.357, 2.374, 16.558], [7.32, 9.7, 19.131], [4.379, 4.037, 19.462], [6.033, 9.283, 20.418], [6.664, 1.458, 21.16], [4.971, 1.662, 17.205]]}, "structure_after_r2SCAN": {"cell_angstrom": [10.5, 10.5, 30.0], "elements": "O O O O O Si Si O Si Si Si Si O O O O O O Si O O O Si O Si Si O Si Si O O O O O O Si O O O O Si O O O O Si Si Si O O O Si Si Si O O O O O O O Si O O O Si O O Si Si O O Hf O O O Hf Hf O O O O Hf O O Hf O O Hf O Hf O O O Hf O O O O O Hf Hf O O O O O O O Hf O O O O O O O Hf Hf Hf Hf O O O O O Hf O O Hf Hf O O Hf Hf O O Hf Hf O Hf Hf O O O O V O V O O O O O O O V O O V O V O O O O O V V O O V", "tags": "0001110111010010110000111011001110100011000101001010110000100111100011111221121121211121112222111222211222222112111211222111222222121121121112211111111111111111111111111111", "positions_angstrom": [[0.65, 7.372, 8.679], [7.923, 1.244, 8.908], [8.606, 9.774, 5.895], [2.489, 2.967, 9.962], [3.278, 0.614, 11.023], [7.695, 6.556, 10.122], [7.054, 9.508, 6.337], [6.229, 6.654, 10.765], [8.161, 2.83, 9.268], [5.017, 5.973, 11.717], [3.577, 5.791, 7.27], [0.453, 8.37, 13.77], [9.646, 9.429, 8.202], [1.666, 3.479, 5.343], [8.746, 7.91, 10.197], [0.365, 2.667, 7.441], [9.912, 3.818, 12.44], [3.722, 9.557, 13.714], [6.63, 6.561, 7.073], [2.725, 1.775, 6.964], [2.504, 6.864, 6.67], [7.392, 6.573, 8.517], [0.148, 0.39, 12.46], [0.723, 1.193, 11.163], [6.309, 3.335, 11.704], [6.426, 0.661, 8.645], [5.529, 0.416, 9.9], [9.986, 4.358, 10.93], [10.016, 9.482, 6.634], [9.395, 3.806, 5.57], [9.583, 3.117, 9.958], [8.775, 5.46, 10.615], [2.069, 3.346, 14.176], [0.58, 0.2, 6.451], [5.834, 0.101, 12.383], [1.262, 1.297, 7.454], [8.175, 3.65, 7.883], [7.003, 2.709, 5.644], [6.918, 3.379, 10.17], [3.693, 5.27, 11.019], [0.353, 3.848, 6.294], [1.536, 0.612, 8.883], [5.041, 6.431, 7.361], [5.005, 2.41, 11.612], [3.737, 4.37, 6.524], [9.403, 6.114, 14.523], [5.783, 1.675, 5.953], [3.136, 2.977, 5.959], [7.472, 2.832, 12.677], [4.432, 2.27, 5.226], [0.98, 0.949, 13.692], [7.929, 3.869, 6.296], [2.524, 4.623, 10.09], [2.05, 1.392, 10.292], [6.676, 9.743, 7.91], [6.801, 7.912, 6.168], [5.627, 1.62, 7.587], [6.175, 0.134, 5.511], [0.468, 9.28, 12.391], [0.434, 5.36, 6.911], [0.163, 8.031, 6.218], [9.889, 8.224, 9.187], [4.173, 7.795, 15.664], [5.84, 4.736, 12.312], [10.504, 9.125, 15.109], [0.928, 6.899, 7.124], [2.892, 5.455, 8.701], [7.207, 5.324, 6.186], [4.875, 0.824, 11.326], [8.664, 3.576, 13.509], [0.968, 4.956, 10.545], [3.494, 3.99, 20.489], [5.048, 0.474, 20.221], [1.587, -0.004, 22.465], [10.331, 8.101, 24.475], [1.512, 5.239, 19.014], [4.24, 6.158, 17.183], [3.334, 1.412, 22.949], [5.287, 5.469, 19.063], [10.328, 1.324, 20.865], [6.836, 0.043, 24.42], [1.13, 8.99, 20.21], [10.332, 6.661, 22.952], [0.211, 5.304, 15.05], [1.707, 2.45, 19.446], [8.477, 2.015, 20.18], [5.083, 7.776, 22.662], [8.93, 2.728, 14.81], [1.489, 7.226, 19.524], [7.517, 0.169, 14.733], [5.084, 9.249, 24.05], [8.595, 5.247, 22.466], [3.334, 0.043, 24.422], [8.58, 7.773, 22.664], [1.569, 0.367, 20.263], [3.352, 1.175, 20.94], [6.502, 0.36, 18.301], [6.83, 8.102, 24.478], [5.083, 2.527, 22.658], [6.835, 5.292, 24.421], [5.084, 3.998, 24.049], [1.77, 1.476, 15.383], [9.022, 0.523, 12.425], [10.336, 5.292, 24.425], [3.334, 5.294, 24.423], [3.334, 8.103, 24.476], [8.595, -0.004, 22.466], [1.586, 5.246, 22.466], [10.336, 0.041, 24.423], [0.277, 2.41, 18.126], [0.25, 8.349, 17.793], [8.584, 2.524, 22.663], [8.744, 6.881, 15.782], [4.95, 7.833, 18.226], [8.744, 2.105, 18.12], [1.583, 7.774, 22.665], [8.6, 10.215, 19.72], [3.52, 9.157, 17.31], [3.332, 6.663, 22.951], [6.831, 6.663, 22.952], [1.584, 9.248, 24.051], [2.607, 7.341, 17.776], [6.994, 6.585, 20.792], [8.295, 5.111, 13.902], [5.088, -0.0, 22.465], [10.336, 2.852, 24.473], [8.584, 9.247, 24.051], [6.832, 2.853, 24.474], [1.586, 2.524, 22.661], [1.586, 3.998, 24.05], [8.521, 5.304, 20.307], [3.336, 2.852, 24.475], [3.516, 10.134, 19.004], [1.345, 4.175, 20.545], [6.833, 1.414, 22.95], [10.406, 6.286, 20.737], [3.619, 4.243, 17.793], [8.587, 3.998, 24.05], [5.207, 7.258, 20.141], [9.956, 3.664, 19.875], [8.329, 1.378, 16.19], [10.335, 1.411, 22.949], [5.085, 5.248, 22.464], [3.27, 6.998, 20.66], [9.932, 7.148, 13.408], [4.941, -0.137, 16.459], [7.716, 6.529, 17.146], [7.428, 3.717, 20.252], [3.631, 8.007, 14.026], [0.599, 0.403, 18.369], [7.656, 8.704, 12.977], [10.458, 1.31, 16.226], [1.916, 7.641, 13.915], [8.444, 5.443, 18.187], [7.603, 7.93, 18.113], [6.225, 5.967, 16.568], [7.494, 10.274, 13.098], [3.691, 2.042, 16.136], [2.047, 10.18, 16.319], [1.721, 4.456, 15.344], [1.373, 3.309, 16.623], [10.552, 9.716, 16.934], [4.528, 7.063, 12.761], [8.833, 10.029, 17.065], [3.068, 5.428, 15.572], [4.905, 2.157, 18.752], [6.42, 2.203, 16.28], [7.386, 9.561, 18.89], [4.477, 3.895, 19.174], [6.107, 9.15, 20.164], [6.728, 1.327, 20.862], [5.054, 1.48, 16.954]]}, "run_times": ["melt and quench of 2 cells with the learned potential PET-MAD, 64 runs (172 atoms): 2,081 to 5,936 s each on 4 vCPUs (AMD EPYC, Intel Xeon).", "r²SCAN relaxation, 128 runs (172 atoms): 104 to 733 s each on 16 vCPUs (AMD EPYC, Intel Xeon).", "HSE06 single point, 4 runs (172 atoms): 557 to 805 s each on 16 vCPUs (AMD EPYC)."]}